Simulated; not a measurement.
{"formula": "BaFe12O19", "space_group": "P6_3/mmc", "property": "electric field gradients and quadrupole couplings", "method": {"name": "r²SCAN+U (U = 2.5 eV on Fe)", "program": "dft", "known_error": "In our tests on 74 crystals, none a known magnet or with a U, 83 quadrupole couplings lay typically 10% from the measured ones, but small ones can be far off, and in four salts with nearly degenerate d orbitals Fe's Mössbauer splittings were mostly 1.6 to 3 times too large."}, "notes": ["The gradients are for atoms at rest. Vzz is the tensor's principal value of largest size. A coupling is the size of eQVzz/h, for the isotope's tabulated quadrupole moment Q (Stone, IAEA, INDC(NDS)-0833, 2021). A site's number counts its element's sites in the structure's order.", "The gradients are those of the magnetic state, whose order, uneven filling of the orbitals or slight distortion can give a site a gradient or an asymmetry that the structure's symmetry forbids. Where it makes a site's atoms differ, the largest is given. An NQR line leaves out the hyperfine field of that order, which would split it.", "The remaining notes are on the crystal's structure and ground state.", "In our tests on oxides, the gap in r²SCAN with a U missed measured ones by 0.5 eV on average, and was about as often too wide as too narrow.", "r²SCAN+U can choose the wrong magnetic order, or give one to a crystal that really has none."], "caution": "Some of these results are doubtful; see the notes after them.", "structure": {"cell": {"a": 5.912, "c": 23.184}, "sites": [["Ba", "2c", "1/3", "2/3", 0.25], ["Fe", "2a", 0, 0, 0], ["Fe", "2b", 0, 0, 0.25], ["Fe", "4f", "1/3", "2/3", 0.5273], ["Fe", "4f", "1/3", "2/3", 0.6904], ["Fe", "12k", 0.1686, 0.3372, 0.1083], ["O", "4e", 0, 0, 0.1514], ["O", "4f", "1/3", "2/3", 0.0548], ["O", "6h", 0.818, 0.636, 0.25], ["O", "12k", 0.1566, 0.3132, 0.5521], ["O", "12k", 0.4977, -0.0046, 0.1494]], "relaxed_in": "r²SCAN+U (U = 2.5 eV on Fe)", "starting_structure": "a measured one from the Crystallography Open Database"}, "values": {"sites": {"Ba": {"Vzz_1e21_V_per_m2": -2.86, "asymmetry": 0.0, "isotope": "137Ba", "quadrupole_coupling_size_MHz": 16.3, "highest_NQR_line_MHz": 8.15}, "Fe1": {"Vzz_1e21_V_per_m2": 0.36, "asymmetry": 0.0}, "Fe2": {"Vzz_1e21_V_per_m2": 13.5, "asymmetry": 0.0}, "Fe3": {"Vzz_1e21_V_per_m2": 1.13, "asymmetry": 0.0}, "Fe4": {"Vzz_1e21_V_per_m2": 1.21, "asymmetry": 0.0}, "Fe5": {"Vzz_1e21_V_per_m2": -2.38, "asymmetry": 1.0}, "O1": {"Vzz_1e21_V_per_m2": 1.44, "asymmetry": 0.0, "Vzz_axis": "along c", "isotope": "17O", "quadrupole_coupling_size_MHz": 0.893, "highest_NQR_line_MHz": 0.268}, "O2": {"Vzz_1e21_V_per_m2": 3.77, "asymmetry": 0.0, "Vzz_axis": "along c (towards a neighbouring Fe)", "isotope": "17O", "quadrupole_coupling_size_MHz": 2.34, "highest_NQR_line_MHz": 0.701}, "O3": {"Vzz_1e21_V_per_m2": 4.68, "asymmetry": 0.72, "Vzz_axis": "at right angles to c (towards a neighbouring Fe)", "isotope": "17O", "quadrupole_coupling_size_MHz": 2.9, "highest_NQR_line_MHz": 0.803}, "O4": {"Vzz_1e21_V_per_m2": 3.39, "asymmetry": 0.02, "Vzz_axis": "towards a neighbouring Fe", "isotope": "17O", "quadrupole_coupling_size_MHz": 2.1, "highest_NQR_line_MHz": 0.63}, "O5": {"Vzz_1e21_V_per_m2": -4.1, "asymmetry": 0.89, "Vzz_axis": "at 82° to its shortest bond (to Fe)", "isotope": "17O", "quadrupole_coupling_size_MHz": 2.54, "highest_NQR_line_MHz": 0.683}}}, "ground_state": {"method": "r²SCAN+U", "program": "dft", "energy_above_hull_meV_per_atom": 0, "magnetic_order": "ferrimagnetic"}, "notes_on_the_results": {"notes": ["By Löwdin's projections, O2's p orbital along the axis of Vzz holds 1.68 electrons, and the two across it 1.77 each on average; O3's p orbital along the axis of Vzz holds 1.65 electrons, and the two across it 1.75 each on average; O5's p orbital along the axis of Vzz holds 1.77 electrons, and the two across it 1.70 each on average. These counts move charge from anions to cations, so they compare only between sites with like neighbours, and to about 0.03 electron. In our tests an imbalance of under 0.2 electron followed the gradient poorly.", "Where the asymmetry is near 1, Vzz's sign and axis say little."]}, "run_times": {"this_property": ["r²SCAN+U single point with electric field gradients (64 atoms, 98 k-points, spin-polarised): 2.1 min on 16 vCPUs (AMD EPYC).", "r²SCAN+U single point (64 atoms, 98 k-points, spin-polarised): 4.2 min on 16 vCPUs (AMD EPYC).", "Together these used 1.7 vCPU-hours."]}}